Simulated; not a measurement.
{"property": "migration barrier, by several methods", "host": "In2O3", "host_structure": "bixbyite", "defect": "interstitial Mg", "charge": 2, "unpaired_electrons": 0, "definition": "The highest point of the lowest path that was found on which the guest can travel without end in at least one direction, counted from the defect's lowest form (a form is a relaxed local minimum), at a fixed charge and spin. As for diffusion in equilibrium, the path needn't pass through that form, though a guest that starts there has to get out of it first. The guest may take a host atom's site while that atom stays beside it (within 3.3 Å for the lowest form, unless the path has a lower one, and about 4.7 Å on the way, or 0.3 Å more in the larger cell). It leaves out the energy to form the defect, and any trapping at others. That path is r²SCAN's, for travel in all three dimensions. Only this charge was tried. It needn't be the stable one at a given Fermi level.", "in_every_method": "The structures are r²SCAN's, in fixed supercells on the host's r²SCAN lattice, and the other methods' values are at those. A method shares the doubts of those that it builds on. There is no zero-point, thermal or spin–orbit term, and the two functionals have no added dispersion term. The values are for supercells with no spin polarisation, and a state with opposite moments on two parts of the defect can be lower. A charged cell has a uniform background, and no correction, which would nearly cancel in a barrier.", "check_against_measurements": "The only measured barriers of interstitials in oxides were of H, Li and He in TiO₂, SnO₂ and In₂O₃. The methods agreed far better with each other than with those. The search can miss a lower form or path, which no later method would mend, and a measured barrier can include trapping or be along a harder direction.", "methods": [{"method": "r²SCAN", "program": "dft", "how": "Plane-wave PAW DFT, on the host's r²SCAN lattice, with the supercell fixed and all atoms free. Forms were relaxed from many starts and joined by climbing-image elastic bands, in r²SCAN at 420 eV, in 80 sites with one mean-value k-point. The search then went on from its low forms and hops in 320 sites with one mean-value k-point. In all it took 100 relaxations and 40 bands in r²SCAN. r²SCAN's barrier is from single points on the deciding structures, at 520 eV with 2×2×2 k-points. Those runs were made earlier, and aren't among the times below.", "known_error": "It missed 5 measured barriers in oxides by 0.42 eV on average (at worst 1.16 too low).", "barrier_eV": 1.16}, {"method": "HSE06", "program": "dft", "how": "r²SCAN's value, plus the change from r²SCAN to HSE06 in self-consistent single points, in 80 sites at 520 eV with one mean-value k-point.", "known_error": "It missed 5 measured barriers in oxides by 0.44 eV on average (at worst 1.17 too low).", "barrier_eV": 1.06}, {"method": "RPA+ on r²SCAN's orbitals", "program": "dft", "how": "r²SCAN's value, plus the change from r²SCAN to exact exchange with random-phase correlation and a local short-range correction, evaluated once on r²SCAN's orbitals. That is for the whole cell of 80 sites at 500 eV, without the cores' correlation, at the one k-point (½, ½, 0).", "known_error": "It missed 5 measured barriers in oxides by 0.47 eV on average (at worst 1.16 too low). Another k-point moved its change by up to 0.24 eV in a test with a small gap, and by 0.03 or less in four others.", "barrier_eV": 1.13, "each_run_with_its_scf": ["20.8 minutes on 32 vCPUs, with 23 GiB", "20.6 minutes on 32 vCPUs, with 23 GiB"]}, {"method": "RPA+ on HSE06's orbitals", "program": "dft", "how": "HSE06's value, plus the change from HSE06 to exact exchange with random-phase correlation and a local short-range correction, evaluated once on HSE06's orbitals. That is for the whole cell of 80 sites at 500 eV, without the cores' correlation, at the one k-point (½, ½, 0).", "known_error": "It missed 5 measured barriers in oxides by 0.47 eV on average (at worst 1.16 too low). Other k-points moved its change by up to 0.05 eV in five hops in Si and Ge.", "barrier_eV": 1.11, "each_run_with_its_scf": ["25.8 minutes on 32 vCPUs, with 27 GiB", "22.9 minutes on 32 vCPUs, with 27 GiB"]}, {"method": "CCSD(T) embedded in RPA+", "program": "dft", "how": "The value in RPA+ on HSE06's orbitals, plus the change when coupled cluster with singles, doubles and perturbative triples replaces it for 56 electrons on and around 1 Mg and 6 O, in the same cell and at the same k-point. It keeps about 8 to 11 virtual natural orbitals for each occupied one, with an MP2 correction for more. The rest of the crystal stays in RPA+.", "known_error": "It missed 5 measured barriers in oxides by 0.46 eV on average (at worst 1.13 too low). A larger region or more virtual orbitals moved it by up to 0.03 eV in five simple closed-shell hops.", "barrier_eV": 1.11, "each_run_with_its_scf_and_rpa": ["53.5 minutes on 32 vCPUs, with 40 GiB", "57.1 minutes on 32 vCPUs, with 40 GiB"]}], "warnings_in_those_runs": {"correlation_precision": "With these settings, the correlated method runs partly below double precision."}, "structures": {"about": "r²SCAN's places in the smaller cell, in Å, of the atoms near the change, at the minimum and then at the saddle, where like atoms are paired by nearness. The saddle needn't lie beside the minimum, so the arrows needn't show a single hop, and an atom's periodic image may be nearer to the guest than the place that is shown. A star marks CCSD(T)'s region.", "unit_cell_ang": [[10.157, 0.0, 0.0], [0.0, 10.157, 0.0], [0.0, 0.0, 10.157]], "supercell_ang": [[0.0, 10.157, 0.0], [10.157, 0.0, 0.0], [0.0, 0.0, -10.157]], "atoms": ["Mg* 0.00 0.00 0.00 → -0.67 0.69 0.62", "O* -0.09 2.09 -0.08 → -0.20 2.28 -0.20", "O* -2.21 0.23 -0.10 → -2.34 0.28 -0.14", "O* -0.08 -0.09 2.09 → -0.10 -0.17 2.18", "O* 2.09 -0.08 -0.10 → 2.16 0.00 -0.08", "O* -0.10 -2.21 0.23 → -0.12 -2.39 0.30", "O* 0.23 -0.10 -2.22 → 0.26 -0.07 -2.39", "In -1.76 -1.43 1.39 → -1.72 -1.59 1.40", "In 1.52 1.52 1.52 → 1.70 1.47 1.49", "In -1.43 1.39 -1.77 → -1.36 1.33 -1.90", "In 1.39 -1.76 -1.43 → 1.25 -1.61 -1.28", "O 0.26 2.66 2.72 → 0.32 2.57 2.62", "O -2.47 2.64 2.19 → -2.42 2.56 2.16", "In -1.29 1.24 3.43 → -1.30 1.21 3.51", "O -2.87 -0.13 2.68 → -2.84 -0.19 2.64", "In -0.96 3.80 1.24 → -0.95 3.84 1.24", "In -3.81 1.23 1.24 → -3.87 1.20 1.25"]}, "run_times": ["r²SCAN single point, in the DFT code, 2 runs (81 atoms): 9 to 11 s each on 16 vCPUs (AMD EPYC).", "HSE06 single point, in the DFT code, 2 runs (81 atoms): 51 s each on 16 vCPUs (AMD EPYC).", "RPA+ single point on r²SCAN's orbitals, in the DFT code, 2 runs (81 atoms): 1,235 to 1,251 s each on 32 vCPUs (AMD EPYC).", "RPA+ single point on HSE06's orbitals, in the DFT code, 2 runs (81 atoms): 1,379 to 1,552 s each on 32 vCPUs (AMD EPYC).", "CCSD(T) within RPA+ single point on HSE06's orbitals, in the DFT code, 2 runs (81 atoms): 3,212 to 3,428 s each on 32 vCPUs (AMD EPYC)."]}